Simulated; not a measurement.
{"formula": "YVO4", "space_group": "I4_1/amd", "property": "core-level binding energy in X-ray photoemission", "of": {"line": "O 1s"}, "method": {"name": "HSE06 without the valence electrons' spin–orbit coupling, with a core electron taken out of one atom in a supercell of 48 atoms, and the valence electrons relaxed (ΔSCF)", "program": "dft", "known_error": "In our tests without moments, this calculation in HSE06 missed 25 measured lines of B to Ti by 0.45 eV on average, mostly on the low side."}, "notes": ["The hole leaves the supercell charged. The DFT code adds 0.61 eV for its periodic images, with the electrons' permittivity of 3.7 to 4.5 that it gives in r²SCAN.", "Counted from the valence band's top, an energy tells as much of that top as of the atom's charge, and a spectrum that is counted from the Fermi level would lie higher.", "The energies are the calculation's own, with no measured line to set their scale. In the supercell, the DFT code's search for a lower state of the electrons was off. Satellites, vibrations and surfaces are left out.", "The remaining notes are on the crystal's structure and ground state.", "In our tests on thirteen oxides of pentavalent V, the gap in r²SCAN was from 13% narrower than the measured one to 30% wider, and more often wider."], "caution": "The crystal's structure or ground state is in some doubt; see the notes after the results.", "structure": {"origin_choice": 2, "cell": {"a": 7.129, "c": 6.284}, "sites": [["Y", "4a", 0, 0.75, 0.125], ["V", "4b", 0, 0.25, 0.375], ["O", "16h", 0, 0.066, 0.2014]], "relaxed_in": "r²SCAN", "starting_structure": "a measured one from the Crystallography Open Database"}, "values": {"binding_energy_from_the_valence_band_top_eV": 526.43, "counted_from": "the valence band's top"}, "ground_state": {"method": "r²SCAN", "program": "dft", "energy_above_hull_meV_per_atom": 0, "magnetic_order": "none"}, "notes_on_the_results": {"notes": ["The same calculation in plain r²SCAN gives 527.83 eV. Part of that difference is the core's own, and alike in all of the element's crystals.", "The remaining notes are on the crystal's structure and ground state.", "Only estimates put some other structures of this formula higher, so one may still be lower. They rest on stored DFT results in the DFT code's r²SCAN and the DFT code's r²SCAN+rVV10, shifted by a fit to the scale of the DFT code's r²SCAN. Only the shift depends on structures that a learned potential relaxed."]}, "run_times": {"this_property": ["HSE06 single point (12 atoms, 32 k-points): 9 s on 16 vCPUs (AMD EPYC).", "r²SCAN DFPT permittivity and Born charges with their ground state (12 atoms, 4×4×4 k-mesh, 4×4×4 k-mesh for the density and further k-points of its own for the field's response): 7 s on 4 vCPUs (AMD EPYC).", "pydefect, image-charge correction: 2 s on 4 vCPUs (AMD EPYC).", "HSE06 ΔSCF core-level binding energy from a ground state and a spin-polarised core-hole run (48 atoms, 2×2×2 k-mesh): 16 min on 16 vCPUs (AMD EPYC).", "r²SCAN single point (12 atoms, 32 k-points): 4 s on 4 vCPUs (AMD EPYC).", "r²SCAN ΔSCF core-level binding energy from a ground state and a spin-polarised core-hole run (48 atoms, 2×2×2 k-mesh): 29 s on 16 vCPUs (AMD EPYC).", "Together these used 4.5 vCPU-hours."]}}